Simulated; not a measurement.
{"formula": "SrAg2Sn2", "space_group": "I4/mmm", "property": "phonon spectrum", "method": {"name": "harmonic phonons by finite displacements in r²SCAN", "program": "Our DFT code for the forces and phonopy 4.13 for the interpolation, with our own scripts for the force constants and sums", "known_error": "In our tests of r²SCAN, 11 of 136 crystals with a measured structure had an imaginary mode, and in 7 crystals whose lowest mode was at 20i to 73i cm⁻¹, VASP's lay within 9 cm⁻¹ of it."}, "notes": ["The electrons are smeared by 0.15 eV, which weakens any anomaly that comes from the Fermi surface.", "The zone's boundary is listed only where a wave doubles the cell.", "The k-points can move a metal's low modes far: in our tests a denser mesh raised one by half in one metal, and made a large imaginary one real in another.", "A negative frequency is an imaginary one.", "Wavevectors q are in the reciprocal axes of the conventional cell.", "The values leave out spin–orbit coupling."], "caution": "Some of these results are doubtful; see the notes after them.", "structure": {"cell": {"a": 4.697, "c": 11.631}, "sites": [["Sr", "2a", 0, 0, 0], ["Ag", "4d", 0, 0.5, 0.25], ["Sn", "4e", 0, 0, 0.3787]], "relaxed_in": "r²SCAN", "starting_structure": "a measured one from the Crystallography Open Database"}, "values": {"has_imaginary_modes": null, "highest_frequency_cm-1": 180, "optical_frequencies_at_gamma_cm-1": [13, 13, 81, 84, 97, 97, 128, 141, 141, 148, 148, 167], "frequencies_at_zone_boundary_cm-1": {"q = (0, 0, 1)": [14, 14, 42, 42, 75, 84, 89, 91, 91, 108, 137, 137, 151, 151, 174], "q = (1/2, 1/2, 0)": [19, 44, 53, 76, 82, 87, 94, 96, 96, 119, 127, 134, 139, 142, 180], "q = (1/2, 0, 1/2)": [33, 34, 39, 64, 72, 73, 87, 93, 102, 129, 131, 132, 143, 144, 174]}, "dispersion_cm-1": {"(ζ, 0, 0)": {"ζ = 0": [0, 0, 0, 13, 13, 81, 84, 97, 97, 128, 141, 141, 148, 148, 167], "ζ = 1/12*": [-4, 10, 12, 21, 23, 80, 84, 97, 97, 128, 140, 141, 147, 148, 167], "ζ = 1/4*": [16, 25, 26, 49, 54, 74, 85, 96, 96, 128, 133, 141, 144, 147, 171], "ζ = 1/2": [33, 33, 38, 64, 72, 75, 86, 93, 103, 129, 130, 133, 143, 144, 175], "ζ = 3/4*": [24, 39, 40, 47, 78, 79, 88, 92, 98, 113, 134, 139, 144, 148, 175], "ζ = 1": [14, 14, 42, 42, 75, 84, 89, 91, 91, 108, 137, 137, 151, 151, 174]}, "(ζ, ζ, 0)": {"ζ = 0": [0, 0, 0, 13, 13, 81, 84, 97, 97, 128, 141, 141, 148, 148, 167], "ζ = 1/12*": [-10, 16, 24, 24, 28, 79, 84, 96, 97, 128, 139, 141, 146, 148, 168], "ζ = 1/8": [-10, 25, 29, 31, 39, 78, 84, 96, 98, 129, 136, 141, 145, 148, 171], "ζ = 1/4": [15, 39, 43, 60, 64, 72, 85, 96, 100, 128, 129, 137, 141, 147, 175], "ζ = 3/8*": [19, 44, 50, 74, 74, 84, 89, 95, 99, 125, 126, 131, 141, 143, 179], "ζ = 1/2": [19, 44, 53, 76, 82, 87, 94, 96, 96, 119, 127, 134, 139, 142, 180]}, "(0, 0, ζ)": {"ζ = 0": [0, 0, 0, 13, 13, 81, 84, 97, 97, 128, 141, 141, 148, 148, 167], "ζ = 1/4*": [-9, -9, 21, 21, 26, 81, 85, 96, 96, 126, 140, 140, 149, 149, 169], "ζ = 1/3*": [-9, -9, 25, 25, 34, 81, 85, 96, 96, 124, 139, 139, 149, 149, 171], "ζ = 1/2": [-7, -7, 32, 32, 49, 81, 87, 94, 94, 120, 138, 138, 150, 150, 173], "ζ = 3/4*": [10, 10, 39, 39, 68, 82, 88, 92, 92, 113, 137, 137, 151, 151, 174], "ζ = 1": [14, 14, 42, 42, 75, 84, 89, 91, 91, 108, 137, 137, 151, 151, 174]}}, "density_of_states": {"bin_width_cm-1": 10, "percent_of_modes": [0, 2, 5, 6, 7, 3, 5, 9, 8, 12, 2, 2, 6, 13, 12, 0, 0, 6, 0], "percent_imaginary": 0.1}, "mean_frequency_cm-1": null, "zero_point_energy_meV_per_atom": null, "vibrational_entropy_J_per_K_mol_atoms": null, "isochoric_heat_capacity_J_per_K_mol_atoms": null}, "ground_state": {"method": "r²SCAN", "program": "our DFT code", "energy_above_hull_meV_per_atom": 0, "magnetic_order": "none"}, "notes_on_the_results": {"notes": ["The force constants are from frozen waves at 10 distinct wavevectors, on a superlattice that is at least 13 Å across. The softest waves were calculated again with more k-points. One more wave was calculated, where the interpolation was imaginary. One further wave was calculated apart, and the interpolation doesn't use it.", "It isn't settled whether any mode is imaginary. The lowest calculated mode is 10i cm⁻¹ at q = (1/8, 1/8, 0). That mode's stiffness is within the calculation's noise of zero. It has 47% of its kinetic energy on Ag and 46% on Sn.", "The sums over the modes don't count as values, since they need every mode to be real, which is in doubt. With every imaginary mode, which is 0.1% of all, taken as a real one of the same size, the sums over the zone give a mean frequency of 96 cm⁻¹, a zero-point energy of 17.9 meV per atom, and at 298 K an entropy of 48.0 and a heat capacity of 24.4 J/(K·mol of atoms). The lowest gap in the spectrum runs from 151 to 167 cm⁻¹.", "The dispersion's lines are in the reciprocal axes of the conventional cell, and run from Γ up to the wave that doubles the primitive cell. A point with * is interpolated, which is least sure for the lowest branches, and can make a real mode imaginary. Here the interpolation may well make the lowest modes too soft."]}, "run_times": {"this_property": ["Our DFT code, r²SCAN single point, 3 runs (5 atoms): from 17 s (1,024 k-points) to 46 s (1,728 k-points) on 4 vCPUs (AMD EPYC), summing to 91 s.", "Our DFT code, r²SCAN single point, 52 runs: from 15 s (5 atoms, 1,024 k-points) to 7.3 min (40 atoms, 216 k-points) on 16 vCPUs, summing to 94 min.", "phonopy, phonon spectrum and thermal properties from given force constants (5 atoms): 2 s on 4 vCPUs (AMD EPYC).", "phonopy, phonon density of states from given force constants (5 atoms): 2 s on 4 vCPUs (AMD EPYC).", "phonopy, phonon dispersion from given force constants (5 atoms): 1 s on 4 vCPUs (AMD EPYC).", "Together these used 25 vCPU-hours."]}}